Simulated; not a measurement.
{"formula": "Ba2RhPtIn6", "space_group": "Immm", "property": "plasma frequency and Fermi velocity", "method": {"name": "r²SCAN", "program": "The DFT code and BoltzTraP2 26.3.1", "known_error": "In our tests on 28 metals, its plasma frequencies missed the measured ones by 13% in the median and were mostly too high, most of all in the magnets Fe and FeSn, at 1.7 and 2.6 times the measured."}, "notes": ["BoltzTraP2 interpolated the bands from 125 irreducible k-points. The sums over the Fermi surface are at 300 K, without spin–orbit coupling. The plasma frequency is Drude's, unscreened. All electrons are taken to have one mean free path λ, which isn't calculated. Correlations that make electrons heavier are left out."], "structure": {"cell": {"a": 7.371, "b": 7.406, "c": 10.346}, "sites": [["Ba", "4i", 0, 0, 0.2918], ["Rh", "2b", 0, 0.5, 0.5], ["Pt", "2d", 0.5, 0, 0.5], ["In", "4j", 0.5, 0, 0.2478], ["In", "8n", 0.217, 0.2131, 0]], "relaxed_in": "r²SCAN", "starting_structure": "a calculated one from the Alexandria database"}, "values": {"plasma_frequency_eV": 2.52, "rms_fermi_velocity_1e5_m_per_s": 4.55, "resistivity_times_mean_free_path_1e-16_ohm_m2": 36.4, "lowest_plasma_frequency_eV": 2.48, "highest_plasma_frequency_eV": 2.58, "resistivity_times_mean_free_path_along_best_axis_1e-16_ohm_m2": 35.6, "resistivity_times_mean_free_path_along_worst_axis_1e-16_ohm_m2": 37.4}, "ground_state": {"method": "r²SCAN", "program": "dft", "energy_above_hull_meV_per_atom": 123, "magnetic_order": "none"}, "notes_on_the_results": {"notes": ["The plasma frequency is 2.58 eV along a, 2.48 along c and 2.48 along b, with a root mean square of 2.52. On their own k-mesh, these sums have 0.33 states per eV and atom at the Fermi level.", "The resistivity times λ is 35.6 × 10⁻¹⁶ Ω m² along a, 36.4 along c and 37.4 along b, with a harmonic mean of 36.4."]}, "run_times": {"this_property": ["r²SCAN single point with band energies, 3 runs (10 atoms, 180 k-points): from 18 s (bands at 58 k-points) to 31 s (bands at 320 k-points) on 16 vCPUs (Intel Xeon), summing to 73 s.", "BoltzTraP2, band interpolation and Boltzmann transport, 2 runs (10 atoms, 4 bands): 2 s (58 irreducible k-points) and 2 s (125 irreducible k-points) on 4 vCPUs (AMD EPYC).", "Together these used 20 vCPU-minutes."]}}